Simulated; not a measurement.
{"formula": "CaSc3Al8", "space_group": "R3m", "property": "plasma frequency and Fermi velocity", "method": {"name": "r²SCAN", "program": "The DFT code and BoltzTraP2 26.3.1", "known_error": "In our tests on 28 metals, its plasma frequencies missed the measured ones by 13% in the median and were mostly too high, most of all in the magnets Fe and FeSn, at 1.7 and 2.6 times the measured."}, "notes": ["BoltzTraP2 interpolated the bands from 663 irreducible k-points. The sums over the Fermi surface are at 300 K, without spin–orbit coupling. The plasma frequency is Drude's, unscreened. All electrons are taken to have one mean free path λ, which isn't calculated. Correlations that make electrons heavier are left out."], "values": {"plasma_frequency_eV": 3.48, "rms_fermi_velocity_1e5_m_per_s": 3.56, "resistivity_times_mean_free_path_1e-16_ohm_m2": 16.1, "lowest_plasma_frequency_eV": 3.22, "highest_plasma_frequency_eV": 3.61, "resistivity_times_mean_free_path_along_best_axis_1e-16_ohm_m2": 15.3, "resistivity_times_mean_free_path_along_worst_axis_1e-16_ohm_m2": 18.0}, "structure": {"cell": {"a": 5.415, "c": 26.525}, "sites": [["Ca", "3a", 0, 0, 0], ["Sc", "3a", 0, 0, 0.1264], ["Sc", "3a", 0, 0, 0.5001], ["Sc", "3a", 0, 0, 0.6237], ["Al", "3a", 0, 0, 0.3124], ["Al", "3a", 0, 0, 0.8126], ["Al", "9b", 0.1658, 0.8342, 0.398], ["Al", "9b", 0.168, 0.832, 0.894]], "relaxed_in": "r²SCAN", "starting_structure": "a calculated one from the Alexandria database"}, "ground_state": {"method": "r²SCAN", "program": "dft", "energy_above_hull_meV_per_atom": 28, "magnetic_order": "none"}, "notes_on_the_results": {"notes": ["The plasma frequency is 3.61 eV in the ab plane and 3.22 along c, with a root mean square of 3.48. On their own k-mesh, these sums have 0.69 states per eV and atom at the Fermi level.", "The resistivity times λ is 15.3 × 10⁻¹⁶ Ω m² in the ab plane and 18.0 along c, with a harmonic mean of 16.1."]}, "run_times": {"this_property": ["r²SCAN single point with band energies (12 atoms, 242 k-points, bands at 48 k-points): 20 s on 4 vCPUs (AMD EPYC).", "r²SCAN single point with band energies, 6 runs (12 atoms, 242 k-points): from 13 s (bands at 98 k-points) to 31 s (bands at 320 k-points) on 16 vCPUs (AMD EPYC), summing to 2.0 min.", "BoltzTraP2, band interpolation and Boltzmann transport, 4 runs (12 atoms, 7 bands): from 4 s (98 irreducible k-points) to 8 s (663 irreducible k-points) on 4 vCPUs (AMD EPYC), summing to 24 s.", "Together these used 35 vCPU-minutes."]}}